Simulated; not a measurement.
{"formula": "La4AgZn", "space_group": "P4/mmm", "property": "electric field gradients and quadrupole couplings", "method": {"name": "r²SCAN", "program": "dft", "known_error": "In our tests on 74 crystals, none a known magnet or with a U, 83 quadrupole couplings lay typically 10% from the measured ones, but small ones can be far off, and in four salts with nearly degenerate d orbitals Fe's Mössbauer splittings were mostly 1.6 to 3 times too large."}, "notes": ["The gradients are for atoms at rest. Vzz is the tensor's principal value of largest size. A coupling is the size of eQVzz/h, for the isotope's tabulated quadrupole moment Q (Stone, IAEA, INDC(NDS)-0833, 2021). A site's number counts its element's sites in the structure's order.", "The gradients are those of the magnetic state, whose order, uneven filling of the orbitals or slight distortion can give a site a gradient or an asymmetry that the structure's symmetry forbids. Where it makes a site's atoms differ, the largest is given. An NQR line leaves out the hyperfine field of that order, which would split it.", "The remaining notes are on the crystal's structure and ground state.", "r²SCAN can give a metal moments that are too large, or that the real one lacks, and can choose the wrong order."], "caution": "Some of these results are doubtful; see the notes after them.", "values": {"sites": {"La1": {"Vzz_1e21_V_per_m2": 6.25, "asymmetry": 0.0, "Vzz_axis": "along c (towards a neighbouring La)", "isotope": "139La", "quadrupole_coupling_size_MHz": 31.1, "highest_NQR_line_MHz": 6.67}, "La2": {"Vzz_1e21_V_per_m2": 2.38, "asymmetry": 0.0, "Vzz_axis": "along c", "isotope": "139La", "quadrupole_coupling_size_MHz": 11.8, "highest_NQR_line_MHz": 2.54}, "Ag": {"Vzz_1e21_V_per_m2": -3.46, "asymmetry": 0.0}, "Zn": {"Vzz_1e21_V_per_m2": -1.25, "asymmetry": 0.0, "isotope": "67Zn", "quadrupole_coupling_size_MHz": 3.68, "highest_NQR_line_MHz": 1.1}}}, "structure": {"cell": {"a": 3.831, "c": 12.644}, "sites": [["La", "2g", 0, 0, 0.3614], ["La", "2h", 0.5, 0.5, 0.148], ["Ag", "1a", 0, 0, 0], ["Zn", "1d", 0.5, 0.5, 0.5]], "relaxed_in": "r²SCAN", "starting_structure": "a calculated one from the Alexandria database"}, "ground_state": {"method": "r²SCAN", "program": "dft", "energy_above_hull_meV_per_atom": 2, "magnetic_order": "ferromagnetic", "kind_of_order_is_decided_in_this_method": false}, "notes_on_the_results": {"notes": ["At Ag and Zn, a coarser mesh of k-points may change the gradient by up to a quarter, or by 0.04 × 10²¹ V/m² where it is small."]}, "run_times": {"this_property": ["r²SCAN single point with electric field gradients, 2 runs (6 atoms, spin-polarised): 36 s (1,014 k-points) and 50 s (2,250 k-points) on 16 vCPUs (AMD EPYC)."]}}